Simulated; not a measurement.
{"formula": "CaLa2Zn2", "space_group": "Cmcm", "property": "Bader charges", "method": {"name": "r²SCAN, with Bader's analysis of the density", "program": "our DFT code", "known_error": "In our tests on over 100 crystals, our DFT code's and VASP's mean charges of an element differed by 0.01 e in the median, and by about 0.3 e at most, in perchlorates, where our DFT code's match a calculation with all the electrons."}, "notes": ["Sites are numbered by element in the order of the structure's list, and are given only where an element's atoms differ by 0.05 e or more.", "A Bader charge is not an oxidation state: in a salt it's usually smaller, and in an alloy it also counts how the atoms share the space.", "Our own script averages the atoms' charges, and gives any maximum of the density on a bond between two like atoms of a non-metal or metalloid to those atoms.", "Electrons between the atoms, as in an electride, count as an atom's unless the density has a maximum there."], "values": {"mean_charges_e": {"Ca": 1.28, "La": 0.62, "Zn": -1.26}, "charges_of_unlike_sites_e": {"La1": 0.11, "La2": 1.12, "Zn1": -1.34, "Zn2": -1.17}, "mean_basin_volumes_Å3": {"Ca": 16.5, "La": 31.1, "Zn": 30.9}}, "structure": {"cell": {"a": 3.688, "b": 28.475, "c": 5.353}, "sites": [["Ca", "4c", 0, 0.14, 0.25], ["La", "4c", 0, 0.7714, 0.25], ["La", "4c", 0, 0.954, 0.25], ["Zn", "4c", 0, 0.3614, 0.25], ["Zn", "4c", 0, 0.5487, 0.25]], "relaxed_in": "r²SCAN", "starting_structure": "a calculated one from the Alexandria database"}, "ground_state": {"method": "r²SCAN", "program": "our DFT code", "energy_above_hull_meV_per_atom": 50, "magnetic_order": "none"}, "run_times": {"this_property": ["Our DFT code, r²SCAN single point with Bader charges (10 atoms, 405 k-points): 27 s on 16 vCPUs (Intel Xeon)."]}}